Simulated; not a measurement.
{"formula": "Tb", "space_group": "P6_3/mmc", "property": "the elastic constants, and the bulk, shear and Young's moduli", "method": {"name": "small strains, starting from the crystal as relaxed in r²SCAN", "program": "VASP 6.6.1", "run_in": "r²SCAN", "as_run": ["VASP strained the relaxed crystal, in r²SCAN."], "in_general": "The cell is strained slightly along each independent direction, its atoms are relaxed, and the elastic constants are read from the stresses, in the ground state's own method and magnetic order. The moduli are Hill's means for a dense polycrystal at 0 K. They say how a perfect crystal gives at first, and nothing of when it yields or breaks. Our DFT code, VASP or ABINIT gives the forces and stresses, and our own scripts fit the constants to them. Outside our DFT code they also relax the atoms, and they correct VASP's stress for its cutoff.", "caveats": ["Our PAW files hold the 4f electrons of Tb in the core, as those of a trivalent ion, so its 4f moments and levels are left out unless a method treats that shell by name."]}, "notes": ["VASP strained the relaxed crystal, in r²SCAN."], "structure": {"cell": {"a": 3.637, "c": 5.729}, "sites": [["Tb", "2c", "1/3", "2/3", 0.25]], "relaxed_in": "r²SCAN", "starting_structure": "a measured one from the Crystallography Open Database"}, "values": {"bulk_modulus_in_GPa": 41, "shear_modulus_in_GPa": 27, "Young's_modulus_in_GPa": 66}, "notes_on_the_results": {"notes": ["Elastic constants in GPa (atoms relaxed under strains of about 2%, x along a and y in the plane of a and b, averaged over magnetic domains): C₁₁ = 79.9, C₁₂ = 25.9, C₁₃ = 20.2, C₃₃ = 78.2, C₄₄ = 25.0.", "A polycrystal, by Hill's mean: bulk modulus 41.1 GPa, shear modulus 26.8 GPa, Young's modulus 66.0 GPa, Poisson's ratio 0.23."]}, "run_times": {"this_calculation": ["The learned potential PET-OMat, finite-difference Hessian to precondition DFT's relaxation, 5 runs (4 atoms): 9 to 14 s each on 4 vCPUs (Intel Xeon), summing to 55 s.", "VASP, r²SCAN relaxation in a fixed cell for the elastic constants, 5 runs (4 atoms, 2,800 k-points, spin-polarised): from 5.8 min (2 steps) to 21 min (3 steps) on 32 vCPUs, summing to 85 min.", "Together these used 46 vCPU-hours."]}}